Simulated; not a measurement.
{"formula": "SrRh3Sn2", "space_group": "P6/mmm", "property": "optical response and colour of a metal", "method": {"name": "r²SCAN", "program": "dft", "known_error": "In our tests on 21 metals, its reflectance near 633 nm missed the measured one by 4 percentage points in the median, but by 19 to 28 in copper, TiN and AuAl₂, and in an earlier test by 38 in VN."}, "notes": ["The spectrum is that of independent particles, without local fields or spin–orbit coupling. The free electrons' damping isn't calculated, but taken as 0.1 eV. The transitions between bands are smeared by 0.1 eV, and their lifetimes, which would smooth peaks and dips, are left out.", "A reflectance is a flat surface's at normal incidence, and the colour is that of its mirror reflection in daylight. They and ε are means over polarisations. The film is free-standing and has that mean ε, and the sunlight is AM1.5G. The sphere is far smaller than the wavelength, and a value for a range is a mean over photon energy.", "The lowest plasmon is taken as the first energy at which ε₁ rises through zero with an ε₂ under 2, or under 5 if that zero is sharp. The strongest peak of energy loss can lie far higher. Over 8 eV ε₁ often grazes zero, so the plasmon can be many eV wide, and another zero could have counted. Its energy hasn't been tested against measurement."], "values": {"unscreened_plasma_energy_of_free_electrons_eV": 4.48, "least_unscreened_plasma_energy_over_polarisations_eV": 2.55, "polarisation_of_plasmon_and_onset": "along c", "lowest_plasmon_eV": 13.61, "interband_onset_eV": null, "reflectance_percent": {"450 nm": 43, "550 nm": 58, "633 nm": 67, "650 nm": 66}, "permittivity_at_633_nm": {"ε1": -9.3, "ε2": 15}, "interband_ε2": {"0.5 eV": 46, "0.75 eV": 18, "1 eV": 12, "1.25 eV": 25, "1.5 eV": 24, "2 eV": 13, "3 eV": 6.7, "5 eV": 6.2}, "plasmonic_quality_−ε1/ε2_at_633_nm": 0.62, "colour_CIELAB": {"L*": 81, "a*": 0, "b*": 14, "C*": 14}, "sunlight_absorbed_by_an_opaque_piece_percent": 40, "daylight_through_a_10_nm_film_percent": 37, "width_of_hyperbolic_range_eV": 0.0, "absorption_of_a_small_sphere_in_water_um2_per_um3": {"400 to 700 nm": 26, "700 to 1350 nm": 4.3}, "mean_interband_ε2_from_800_to_2500_nm": 22}, "structure": {"cell": {"a": 5.93, "c": 4.009}, "sites": [["Sr", "1a", 0, 0, 0], ["Rh", "3g", 0.5, 0, 0.5], ["Sn", "2c", "1/3", "2/3", 0]], "relaxed_in": "r²SCAN", "starting_structure": "a calculated one from the Alexandria database"}, "ground_state": {"method": "r²SCAN", "program": "dft", "energy_above_hull_meV_per_atom": 0, "magnetic_order": "none"}, "notes_on_the_results": {"notes": ["The free electrons' plasma energy is 4.48 eV (2.5 across c and 6.9 along c). The plasmon is given for light polarised along c, where the crystal conducts best. That polarisation's ε₁ first rises through zero at 4.01 eV, but with an ε₂ of 4.6 that is too damped to count as a plasmon. With such a loss a zero counts only if its width is under a fifth of its energy, and this one's width is 1.07 eV. The lowest zero that is sharp, or has little loss, is the plasmon at 13.61 eV.", "Up to 8 eV, the mean ε₂ of the transitions between bands has local peaks of 28 at 1.4 eV and 7.4 at 4.6 eV. For light polarised along c, the ε₂ of the transitions between bands is already over 1 at 0.3 eV, the lowest energy that is looked at, so no onset is given. A clear window, in which it stays under 1 just above the plasmon, is looked for only where the plasmon lies under 5 eV.", "At 633 nm, by axis, ε is −5.6 + 18i across c and −17 + 8.4i along c. Depending on the polarisation, it reflects 59% across c and 82% along c, a contrast of 22 points by the unrounded values.", "Between 0.5 and 5 eV, a small sphere of it in water absorbs with its most prominent peak at 3.78 eV, where its cross-section for each volume is 49 μm² per μm³ and ε is −2.2 + 4.7i for the polarisation that absorbs most. By 5 eV that cross-section has risen further, to 63. The sphere's plasmon needs ε₁ near −3.5 and a small ε₂.", "From 4.52 eV to 7.70 eV, ε₁ is negative for one polarisation and positive for another, and that is the widest of several such stretches. But to count as hyperbolic it has to be larger in size than ε₂ in both, and no such range is 0.05 eV wide. Within that stretch it comes nearest at 5.44 eV, where ε is 1.6 + 5.1i across c and −1.6 + 5.3i along c."]}, "run_times": {"this_property": ["r²SCAN single point with independent-particle optics (6 atoms, 704 k-points, 102 bands, k·p interpolation between the k-points): 68 s on 4 vCPUs (AMD EPYC)."]}}